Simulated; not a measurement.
{"formula": "LaYRu4", "space_group": "R3m", "property": "altermagnetism and spin splitting", "method": {"name": "r²SCAN", "program": "dft", "known_error": "Its classing of a given order agreed with a second analysis for all 137 antiferromagnets in our tests, so it is as sure as the calculated order and structure."}, "caution": "The crystal's structure or ground state is in some doubt; see the notes after the results.", "structure": {"cell": {"a": 5.398, "c": 13.108}, "sites": [["La", "3a", 0, 0, 0], ["Y", "3a", 0, 0, 0.2511], ["Ru", "3a", 0, 0, 0.638], ["Ru", "9b", 0.1611, 0.8389, 0.4612]], "relaxed_in": "r²SCAN", "starting_structure": "a calculated one from the Alexandria database"}, "values": {"is_altermagnet": false, "largest_spin_moment_within_a_sphere_μB": 0.23}, "ground_state": {"method": "r²SCAN", "program": "dft", "energy_above_hull_meV_per_atom": 77, "magnetic_order": "antiferromagnetic", "kind_of_order_is_decided_in_this_method": false}, "notes_on_the_results": {"notes": ["In the calculated order, spins are parallel out to 2.79 Å, and opposed in all of the Ru2–Ru2 pairs at 4.64 Å and in none at 4.68 Å. An element's sites are numbered as they come in the structure. The real crystal's pattern can be another.", "It isn't an altermagnet, since a translation takes one spin's atoms to the other's, which makes the two spins' bands the same at every k-point. None of the orders that were searched is one.", "The remaining notes are on the crystal's structure and ground state.", "The crystal's relaxation began in space group F-43m with 6 atoms in the primitive cell, and didn't keep that symmetry.", "The magnetic order is undecided, since the lowest states are too close to rank with confidence. DFT often gives a metal weak moments that the real one lacks, so this one's may not be real."]}}